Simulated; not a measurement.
{"formula": "C16H12FNO5S", "space_group": "P-1", "property": "electric field gradients and quadrupole couplings", "method": {"name": "r²SCAN+rVV10", "program": "dft", "known_error": "In our tests on 74 crystals, 83 quadrupole couplings of various elements lay typically 10% from the measured ones, and within 25% four times in five, though small ones can be far off."}, "notes": ["The gradients are for atoms at rest. Vzz is the tensor's principal value of largest size. A coupling is the size of eQVzz/h, for the isotope's tabulated quadrupole moment Q (Stone, IAEA, INDC(NDS)-0833, 2021). A site's number counts its element's sites in the structure's order.", "Our tests had no ²H, and no ¹⁴N in a molecule. Where water or a CH₃, NH₃ or NH₄ group turns, a measured coupling is an average, and can be far smaller.", "The remaining notes are on the crystal's structure and ground state.", "In a crystal of molecules, the gap in r²SCAN+rVV10 was typically 35 to 45% narrower than by G₀W₀ in our tests."], "caution": "Some of these results are doubtful; see the notes after them.", "structure": {"cell": {"a": 7.941, "b": 8.875, "c": 11.246, "alpha": 91.39, "beta": 71.61, "gamma": 80.84}, "sites": [["C", "2i", 0.0593, 0.2587, 0.3914], ["C", "2i", -0.0232, 0.3565, 0.862], ["C", "2i", 0.0452, 0.4383, 0.7577], ["C", "2i", 0.194, 0.6873, 0.1155], ["C", "2i", 0.1636, 0.1192, 0.4246], ["C", "2i", 0.0784, 0.3195, 0.9421], ["C", "2i", 0.2045, 0.9809, 0.3517], ["C", "2i", 0.2117, 0.1256, 0.5334], ["C", "2i", 0.2104, 0.4844, 0.7328], ["C", "2i", 0.2888, 0.8493, 0.3884], ["C", "2i", 0.244, 0.3657, 0.9175], ["C", "2i", 0.2572, 0.9507, 0.7839], ["C", "2i", 0.2931, 0.9948, 0.5712], ["C", "2i", 0.3303, 0.8574, 0.4984], ["C", "2i", 0.3088, 0.4486, 0.8143], ["C", "2i", 0.3473, 0.9627, 0.8807], ["H", "2i", 0.0047, 0.7704, 0.6769], ["H", "2i", 0.0416, 0.6777, 0.5256], ["H", "2i", 0.0251, 0.2564, 0.023], ["H", "2i", 0.168, 0.9751, 0.2668], ["H", "2i", 0.1871, 0.2324, 0.5893], ["H", "2i", 0.2634, 0.5429, 0.6493], ["H", "2i", 0.3223, 0.7408, 0.3329], ["H", "2i", 0.2466, -0.0182, 0.9737], ["H", "2i", 0.3236, 0.3377, 0.9788], ["H", "2i", 0.4354, 0.8532, 0.8767], ["H", "2i", 0.4381, 0.4847, 0.7964], ["H", "2i", 0.5707, -0.0521, 0.1368], ["O", "2i", -0.0473, 0.4561, 0.6711], ["O", "2i", 0.1211, 0.8995, 0.796], ["O", "2i", 0.2982, 0.3449, 0.1935], ["O", "2i", 0.2868, 0.4423, 0.4054], ["O", "2i", 0.3512, 1.0046, 0.6746], ["N", "2i", 0.3332, 0.7229, 0.0981], ["S", "2i", 0.1983, 0.3933, 0.3224], ["F", "2i", 0.4104, 0.7316, 0.5362]], "relaxed_in": "r²SCAN+rVV10", "starting_structure": "a measured one from the Crystallography Open Database"}, "values": {"sites": {"C1": {"Vzz_1e21_V_per_m2": 2.57, "asymmetry": 0.48}, "C2": {"Vzz_1e21_V_per_m2": -1.83, "asymmetry": 0.03}, "C3": {"Vzz_1e21_V_per_m2": -3.53, "asymmetry": 0.86}, "C4": {"Vzz_1e21_V_per_m2": -3.51, "asymmetry": 0.02}, "C5": {"Vzz_1e21_V_per_m2": -1.83, "asymmetry": 0.87}, "C6": {"Vzz_1e21_V_per_m2": 3.12, "asymmetry": 0.38}, "C7": {"Vzz_1e21_V_per_m2": 2.91, "asymmetry": 0.06}, "C8": {"Vzz_1e21_V_per_m2": 2.55, "asymmetry": 0.14}, "C9": {"Vzz_1e21_V_per_m2": 2.87, "asymmetry": 0.25}, "C10": {"Vzz_1e21_V_per_m2": 2.34, "asymmetry": 0.27}, "C11": {"Vzz_1e21_V_per_m2": 3.42, "asymmetry": 0.19}, "C12": {"Vzz_1e21_V_per_m2": -4.23, "asymmetry": 0.76}, "C13": {"Vzz_1e21_V_per_m2": 3.1, "asymmetry": 0.98}, "C14": {"Vzz_1e21_V_per_m2": -4.03, "asymmetry": 0.99}, "C15": {"Vzz_1e21_V_per_m2": 3.6, "asymmetry": 0.12}, "C16": {"Vzz_1e21_V_per_m2": 1.32, "asymmetry": 0.28}, "H1": {"Vzz_1e21_V_per_m2": 2.56, "asymmetry": 0.03, "isotope": "2H", "quadrupole_coupling_size_MHz": 0.177, "highest_NQR_line_MHz": 0.134}, "H2": {"Vzz_1e21_V_per_m2": 2.66, "asymmetry": 0.04, "isotope": "2H", "quadrupole_coupling_size_MHz": 0.184, "highest_NQR_line_MHz": 0.14}, "H3": {"Vzz_1e21_V_per_m2": 2.75, "asymmetry": 0.06, "isotope": "2H", "quadrupole_coupling_size_MHz": 0.19, "highest_NQR_line_MHz": 0.145}, "H4": {"Vzz_1e21_V_per_m2": 2.85, "asymmetry": 0.07, "isotope": "2H", "quadrupole_coupling_size_MHz": 0.197, "highest_NQR_line_MHz": 0.151}, "H5": {"Vzz_1e21_V_per_m2": 2.93, "asymmetry": 0.07, "isotope": "2H", "quadrupole_coupling_size_MHz": 0.202, "highest_NQR_line_MHz": 0.155}, "H6": {"Vzz_1e21_V_per_m2": 2.82, "asymmetry": 0.07, "isotope": "2H", "quadrupole_coupling_size_MHz": 0.195, "highest_NQR_line_MHz": 0.15}, "H7": {"Vzz_1e21_V_per_m2": 2.89, "asymmetry": 0.06, "isotope": "2H", "quadrupole_coupling_size_MHz": 0.199, "highest_NQR_line_MHz": 0.152}, "H8": {"Vzz_1e21_V_per_m2": 2.83, "asymmetry": 0.04, "isotope": "2H", "quadrupole_coupling_size_MHz": 0.195, "highest_NQR_line_MHz": 0.149}, "H9": {"Vzz_1e21_V_per_m2": 2.81, "asymmetry": 0.05, "isotope": "2H", "quadrupole_coupling_size_MHz": 0.194, "highest_NQR_line_MHz": 0.148}, "H10": {"Vzz_1e21_V_per_m2": 2.7, "asymmetry": 0.04, "isotope": "2H", "quadrupole_coupling_size_MHz": 0.187, "highest_NQR_line_MHz": 0.142}, "H11": {"Vzz_1e21_V_per_m2": 2.84, "asymmetry": 0.04, "isotope": "2H", "quadrupole_coupling_size_MHz": 0.196, "highest_NQR_line_MHz": 0.149}, "H12": {"Vzz_1e21_V_per_m2": 2.79, "asymmetry": 0.04, "isotope": "2H", "quadrupole_coupling_size_MHz": 0.192, "highest_NQR_line_MHz": 0.146}, "O1": {"Vzz_1e21_V_per_m2": 17.2, "asymmetry": 0.9, "isotope": "17O", "quadrupole_coupling_size_MHz": 10.6, "highest_NQR_line_MHz": 2.86}, "O2": {"Vzz_1e21_V_per_m2": -14.6, "asymmetry": 0.01, "isotope": "17O", "quadrupole_coupling_size_MHz": 9.04, "highest_NQR_line_MHz": 2.71}, "O3": {"Vzz_1e21_V_per_m2": 11.1, "asymmetry": 0.25, "isotope": "17O", "quadrupole_coupling_size_MHz": 6.84, "highest_NQR_line_MHz": 2.03}, "O4": {"Vzz_1e21_V_per_m2": 11.4, "asymmetry": 0.13, "isotope": "17O", "quadrupole_coupling_size_MHz": 7.04, "highest_NQR_line_MHz": 2.1}, "O5": {"Vzz_1e21_V_per_m2": 16.6, "asymmetry": 0.44, "isotope": "17O", "quadrupole_coupling_size_MHz": 10.2, "highest_NQR_line_MHz": 2.97}, "N": {"Vzz_1e21_V_per_m2": -8.23, "asymmetry": 0.14, "Vzz_axis": "towards a neighbouring C", "isotope": "14N", "quadrupole_coupling_size_MHz": 4.07, "highest_NQR_line_MHz": 3.19}, "S": {"Vzz_1e21_V_per_m2": 9.56, "asymmetry": 0.17, "isotope": "33S", "quadrupole_coupling_size_MHz": 16.0, "highest_NQR_line_MHz": 8.06}, "F": {"Vzz_1e21_V_per_m2": 27.5, "asymmetry": 0.19}}}, "ground_state": {"method": "r²SCAN+rVV10", "program": "dft", "energy_above_hull_meV_per_atom": 297, "magnetic_order": "none"}, "notes_on_the_results": {"notes": ["By Löwdin's projections, N's p orbital along the axis of Vzz holds 1.49 electrons, and the two across it 1.10 each on average. These counts move charge from anions to cations, so they compare only between sites with like neighbours, and to about 0.03 electron. In our tests such counts followed large changes of a gradient, but not always those of about 10%.", "Where the asymmetry is near 1, Vzz's sign and axis say little.", "The remaining notes are on the crystal's structure and ground state.", "The crystal's relaxation moved far from the starting structure.", "Its volume ends 5% smaller than in the measured structure from which it began. The calculation leaves out thermal and zero-point expansion."]}, "run_times": {"this_property": ["r²SCAN+rVV10 single point with electric field gradients (72 atoms, 60 k-points): 50 s on 16 vCPUs (Intel Xeon).", "r²SCAN+rVV10 single point (72 atoms, 60 k-points): 41 s on 16 vCPUs (AMD EPYC).", "Together these used 24 vCPU-minutes."]}}